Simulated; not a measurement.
{"formula": "Co2MnSn", "space_group": "Fm-3m", "property": "relaxed structure and ground state", "method": {"name": "r²SCAN", "program": "dft", "spin_orbit_shift_from": {"band gap": "r²SCAN+SOC", "formation energy": "r²SCAN+SOC"}, "in_general": "The crystal is relaxed with density functional theory in a plane-wave PAW code, using r²SCAN, a meta-GGA functional, with spin. DFT starts from a learned potential's guess (PET-MAD or PET-OMat) where that lies near the starting structure, and from the starting structure too where the guess goes far. A few collinear magnetic orders are tried wherever a moment survives, and the relaxation keeps the starting symmetry unless such an order lowers it. All this is at 0 K, for perfectly ordered crystals, without zero-point energy, spin–orbit coupling, a Hubbard U or long-range dispersion forces.", "caveats": ["Grey tin, the reference for Sn, really lies about 0.02 eV per atom below white tin, the metal (Mehl et al., arXiv:2010.07168), and r²SCAN makes that 0.13. So a metal's formation energy can be about 0.1 eV too high for each Sn atom, as our fit to measured intermetallics also finds, with a wide scatter. That changes its energy above competing phases only as far as elemental Sn is one of those competing phases.", "In our tests r²SCAN made most magnetic metals' net moments too large, a few by over half. A weak moment can be several times too large, and even a large one may not be real.", "r²SCAN puts the magnetic metals Cr, Fe and Co too low in energy beside many of their compounds, so one that has been made can seem unstable, most of all where that element is among its competing phases. In our tests, the formation energies of CoSb, Co₂P, Zr₂Co, HfCo₂, FeGe, FeSi and Cr₃Si lay about 0.1 to 0.2 eV per atom above measured ones, but those of Pt's alloys with Cr or Fe (CrPt₃, FePt, FePt₃ and Fe₃Pt) lay about as far below."]}, "notes": ["r²SCAN puts the magnetic metals Cr, Fe and Co too low in energy beside many of their compounds, so one that has been made can seem unstable, most of all where that element is among its competing phases. In our tests, the formation energies of CoSb, Co₂P, Zr₂Co, HfCo₂, FeGe, FeSi and Cr₃Si lay about 0.1 to 0.2 eV per atom above measured ones, but those of Pt's alloys with Cr or Fe (CrPt₃, FePt, FePt₃ and Fe₃Pt) lay about as far below. Grey tin, the reference for Sn, really lies about 0.02 eV per atom below white tin, the metal (Mehl et al., arXiv:2010.07168), and r²SCAN makes that 0.13. So a metal's formation energy can be about 0.1 eV too high for each Sn atom, as our fit to measured intermetallics also finds, with a wide scatter. That changes its energy above competing phases only as far as elemental Sn is one of those competing phases.", "In our tests r²SCAN made most magnetic metals' net moments too large, a few by over half. A weak moment can be several times too large, and even a large one may not be real."], "structure": {"cell": {"a": 5.951}, "sites": [["Co", "8c", 0.25, 0.25, 0.25], ["Mn", "4a", 0, 0, 0], ["Sn", "4b", 0.5, 0.5, 0.5]], "relaxed_in": "r²SCAN", "starting_structure": "a measured one from the Crystallography Open Database", "before_relaxation": {"space_group": "Fm-3m", "cell": {"a": 6.01}, "sites": [["Co", "8c", 0.25, 0.25, 0.25], ["Mn", "4a", 0, 0, 0], ["Sn", "4b", 0.5, 0.5, 0.5]]}}, "values": {"volume_Å3_per_atom": 13.17, "density_g_per_cm3": 9.19, "formation_energy_eV_per_atom": -0.132, "cohesive_energy_eV_per_atom": 4.12, "band_gap_eV": 0.0, "formation_energy_with_spin_orbit_eV_per_atom": -0.131, "band_gap_with_spin_orbit_eV": 0.0, "magnetic_order": "ferromagnetic", "net_spin_moment_μB_per_formula_unit": 5.2, "largest_atomic_spin_moment_μB": 3.4}, "measured": ["Measured at an unlisted temperature: a = 6.010 Å (Monatshefte für Chemie 107, 977, 1976; COD 1525316). The relaxed volume is 2.9% smaller."], "notes_on_the_results": {"notes": ["Relaxed Co₂MnSn: space group Fm-3m, 4 atoms in the primitive cell, 13.17 Å³ per atom, 9.19 g/cm³", "Neighbours: Co has 4 Sn at 2.58 Å, 4 Mn at 2.58 Å and 6 Co at 2.98 Å. Mn has 8 Co at 2.58 Å and 6 Sn at 2.98 Å. Sn has 8 Co at 2.58 Å and 6 Mn at 2.98 Å.", "Formation energy: −0.132 eV per atom, from ferromagnetic fcc Co (space group Fm-3m, lower in r²SCAN than its usual form), antiferromagnetic δ-Mn (space group Im-3m, lower in r²SCAN than its usual form) and grey Sn (space group Fd-3m).", "Magnetism: ferromagnetic, with a net moment of 5.20 μB per formula unit (μ₀M = 1.150 T). The moments within atomic spheres, whose radii are about 0.4 of each atom's shortest bond and so grow with it, are Co 1.06, Mn 3.40, Sn −0.06 μB.", "This is the lowest state found from eight collinear starts. On the structure relaxed from parallel spins, rougher runs with fewer k-points give the states these energies in meV per Co or Mn atom, by the share of pairs that are opposed: parallel, 0; 1/4 of Co–Mn at 2.58 Å and 1/3 of Co–Co at 2.98 Å (1.3 μB on Co), +98; 1/4 of Co–Mn at 2.58 Å and half of Co–Co at 2.98 Å (1.4 μB on Co), +117. With each relaxed and with the full k-points, the best other state of short period lies 103 meV per Co or Mn atom higher. An order that turns over less often, as with two layers up and two down, or unevenly, as with one spin in four, lies closer to parallel spins, at +83 meV per Co or Mn atom with the full k-points, but isn't counted as the best other state. The list leaves out further states, from +160 up.", "Band gap (r²SCAN): none, so it is a metal. The density of states at the Fermi level, averaged over about 0.1 eV, is 0.38 per eV per atom. Its spin polarisation is 29%, in favour of the majority spin.", "In r²SCAN it is a metal with spin–orbit coupling and without it. The coupling hardly changes the density of states at the Fermi level, though the value then rounds to 0.39.", "Spin moments in μB with the coupling (and without it, on the same k-mesh), started from the ground state's own along c: Co 1.06 (1.06), Mn 3.40 (3.40), net 5.18 (5.19) per formula unit. Orbital moments aren't counted.", "In r²SCAN the coupling raises the formation energy by 0.001 eV per atom, to −0.131."]}, "run_times": {"this_calculation": ["r²SCAN single point, 10 runs (spin-polarised): from 8 s to 1.8 min (both of those: 8 atoms, 432 k-points, light settings) on 4 vCPUs, summing to 4.6 min.", "r²SCAN single point, 2 runs (16 atoms, spin-polarised): 10 s (216 k-points, light settings) and 21 s (400 k-points) on 16 vCPUs (AMD EPYC).", "r²SCAN relaxation (4 atoms, 9×9×9 k-mesh, spin-polarised, 3 steps): 25 s on 4 vCPUs (Intel Xeon).", "r²SCAN relaxation, 4 runs (spin-polarised): from 15 s (8 atoms, 392 k-points, 5 steps) to 1.9 min (16 atoms, 200 k-points, 8 steps) on 16 vCPUs, summing to 3.9 min.", "r²SCAN single point with band energies (4 atoms, 16×16×16 k-mesh, bands at 145 k-points, spin-polarised): 43 s on 4 vCPUs (Intel Xeon).", "r²SCAN single point with density of states (4 atoms, 14×14×14 k-mesh, spin-polarised): 29 s on 4 vCPUs (Intel Xeon 6975P-C).", "r²SCAN+SOC single point with density of states (4 atoms, 14×14×14 k-mesh): 2.4 min on 4 vCPUs (AMD EPYC).", "Together these used 1.8 vCPU-hours."]}}